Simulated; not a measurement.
{"formula": "La2Pt3", "space_group": "Immm", "property": "optical response and colour of a metal", "method": {"name": "r²SCAN", "program": "dft", "known_error": "In our tests on 21 metals, its reflectance near 633 nm missed the measured one by 4 percentage points in the median, but by 19 to 28 in copper, TiN and AuAl₂, and in an earlier test by 38 in VN."}, "notes": ["The spectrum is that of independent particles, without local fields or spin–orbit coupling. The free electrons' damping isn't calculated, but taken as 0.1 eV. The transitions between bands are smeared by 0.1 eV, and their lifetimes, which would smooth peaks and dips, are left out.", "A reflectance is a flat surface's at normal incidence, and the colour is that of its mirror reflection in daylight. They and ε are means over polarisations. The film is free-standing and has that mean ε, and the sunlight is AM1.5G. The sphere is far smaller than the wavelength, and a value for a range is a mean over photon energy. The dip is the lowest clear local minimum from 390 to 750 nm, and its place is only rough.", "r²SCAN misplaces the f levels of La, so the transitions from or to them are unreliable.", "The lowest plasmon is taken as the first energy at which ε₁ rises through zero with an ε₂ under 2, or under 5 if that zero is sharp. The strongest peak of energy loss can lie far higher. Over 8 eV ε₁ often grazes zero, so the plasmon can be many eV wide, and another zero could have counted. Its energy hasn't been tested against measurement."], "values": {"unscreened_plasma_energy_of_free_electrons_eV": 4.39, "least_unscreened_plasma_energy_over_polarisations_eV": 3.65, "polarisation_of_plasmon_and_onset": "along b", "lowest_plasmon_eV": 11.24, "interband_onset_eV": null, "reflectance_percent": {"450 nm": 44, "550 nm": 44, "633 nm": 47, "650 nm": 47}, "permittivity_at_633_nm": {"ε1": 2.5, "ε2": 15}, "dip_in_reflectance": {"wavelength_nm": 510, "reflectance_percent": 43}, "interband_ε2": {"0.5 eV": 41, "0.75 eV": 19, "1 eV": 18, "1.25 eV": 20, "1.5 eV": 17, "2 eV": 15, "3 eV": 14, "5 eV": 11}, "colour_CIELAB": {"L*": 73, "a*": 2, "b*": 0, "C*": 2}, "sunlight_absorbed_by_an_opaque_piece_percent": 48, "daylight_through_a_10_nm_film_percent": 32, "width_of_hyperbolic_range_eV": 0.0, "absorption_of_a_small_sphere_in_water_um2_per_um3": {"400 to 700 nm": 14, "700 to 1350 nm": 7.4}, "mean_interband_ε2_from_800_to_2500_nm": 21}, "structure": {"cell": {"a": 4.18, "b": 6.778, "c": 8.126}, "sites": [["La", "4i", 0, 0, 0.2739], ["Pt", "2b", 0, 0.5, 0.5], ["Pt", "4g", 0, 0.2983, 0]], "relaxed_in": "r²SCAN", "starting_structure": "a calculated one from the Alexandria database"}, "ground_state": {"method": "r²SCAN", "program": "dft", "energy_above_hull_meV_per_atom": 37, "magnetic_order": "none"}, "notes_on_the_results": {"notes": ["The free electrons' plasma energy is 4.39 eV (4.6 along a, 4.8 along b and 3.7 along c). The plasmon is given for light polarised along b, where the crystal conducts best. That polarisation's ε₁ first rises through zero at 0.94 eV, but with an ε₂ of 22 that is too damped to count as a plasmon. The lowest zero that is sharp, or has little loss, is the plasmon at 11.24 eV.", "For light polarised along b, the ε₂ of the transitions between bands is already over 1 at 0.3 eV, the lowest energy that is looked at, so no onset is given. A clear window, in which it stays under 1 just above the plasmon, is looked for only where the plasmon lies under 5 eV.", "At 633 nm, by axis, ε is 0.96 + 14i along a, −0.81 + 20i along b and 7.4 + 12i along c. Depending on the polarisation, it reflects 47% along a, 55% along b and 39% along c, a contrast of 16 points.", "The absorption of a small sphere of it in water has no strong, clear peak between 0.5 and 5 eV, but rises to 51 μm² per μm³ by 5 eV. The sphere's plasmon needs ε₁ near −3.5 and a small ε₂.", "From 0.95 eV to 3.05 eV, ε₁ is negative for one polarisation and positive for another, and that is the widest of several such stretches. But to count as hyperbolic it has to be larger in size than ε₂ in both, and no such range is 0.05 eV wide. Within that stretch it comes nearest at 2.40 eV, where ε is 6.3 + 12i along a, −4.8 + 15i along b and 8.8 + 8.9i along c."]}, "run_times": {"this_property": ["r²SCAN single point with independent-particle optics (5 atoms, 576 k-points, 288-point k-mesh for the optics, 111 bands, k·p interpolation between the k-points): 84 s on 4 vCPUs (AMD EPYC)."]}}